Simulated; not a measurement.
{"formula": "AgIO3", "space_group": "Pbca", "property": "the gap in a hybrid that is tuned to an exact condition in this crystal", "method": {"name": "an optimally tuned hybrid, starting from the crystal as relaxed in r²SCAN+rVV10", "program": "Our DFT code; Quantum ESPRESSO 7.5 and the patched development version 8.0dev_s227 for the tuning; Wannier90 4.0.3", "run_in": "an optimally tuned hybrid with spin–orbit coupling", "in_general": "It is a PBE-based variant of Wing et al.'s hybrid (arXiv:2012.03278). Exact exchange has a share 1/ε∞ at long range. At short range it is tuned until removing an electron from a valence Wannier function costs its level's depth. Elements beyond Ni bring spin–orbit coupling. On 16 simple solids' measured cells, ours missed measured gaps by 0.13 eV on average, 0.4 at worst, allowing for omitted zero-point motion. Quantum ESPRESSO gives the energies, Wannier90 the function, pydefect the images' term and our DFT code the bands. Our own scripts find the share and the function's level and spread, and take spin–orbit coupling and off-mesh edges from a simpler hybrid.", "caveats": ["With r²SCAN's permittivity in place of a hybrid's, this version's gaps lay 0.1 eV under the published method's on average in 16 solids, and 0.3 eV under at most."]}, "notes": ["The crystal as relaxed in r²SCAN+rVV10 was calculated, with no atom moved, in a hybrid based on PBE whose share of exact exchange changes smoothly with the distance between electrons, from one value to another, and is half-way at 1.3 Å. That distance, set by a range parameter of 0.2 per bohr, is held fixed. Quantum ESPRESSO and Wannier90 tuned the share, and our DFT code gave the bands."], "caution": "Some of these results are doubtful; see the notes after them.", "structure": {"cell": {"a": 5.367, "b": 7.411, "c": 15.127}, "sites": [["Ag", "8c", 0.2399, 0.1543, 0.2109], ["I", "8c", 0.2243, 0.5969, 0.9189], ["O", "8c", 0.0133, 0.7099, 0.4137], ["O", "8c", 0.0164, 0.5778, 0.0878], ["O", "8c", 0.1719, 0.0968, 0.8037]], "relaxed_in": "r²SCAN+rVV10", "starting_structure": "a calculated one from the Materials Project"}, "values": {"band_gap_by_the_optimally_tuned_hybrid_in_eV": 5.13, "excess_of_the_least_direct_gap_over_the_band_gap_by_the_optimally_tuned_hybrid_in_eV": 0.1, "tuned_share_of_exact_exchange_at_short_range_in_%": 40.9, "spread_of_the_Wannier_function_that_it's_tuned_on_in_Å²": 0.71}, "notes_on_the_results": {"notes": ["At long range the share is 22.1%, the inverse of the electronic permittivity, which by perturbation theory in r²SCAN is 4.53, the mean of the principal values 4.16, 4.49 and 4.93.", "The share at short range was tuned on a Wannier function of the topmost isolated valence bands (14 per formula unit). Of the functions nearest to Ag, which make up 54% of the levels near the valence top, it had the highest mean level in a first trial. Its centre is at Ag, and its spread is 0.71 Å². The functions nearest to O make up 46%, and tuning on one of them could move the gap by a few tenths of an eV or more.", "In exact theory, taking an electron out of the highest filled level costs just that level's depth. A solid's bands are too spread out to show whether a hybrid obeys this, so it is asked of the function. In a cell of 80 atoms, with 0.38 eV added for the hole's periodic images, taking the electron out cost 0.57 eV more than the depth at a share of 29%, and 0.04 eV more than the depth at a share of 40%. A straight line through those gives the tuned share, 40.9%. An error of a tenth in the images' term would move that by 0.8 points.", "Band gap in the tuned hybrid, with spin–orbit coupling: 5.13 eV, indirect, from a point near k = (0, 0.29, 0) to Γ. At their nearest, the two edges' k-points lie 0.25 Å⁻¹ apart. The least direct gap is 5.24 eV, at a point near k = (0, 0.27, 0). Without the coupling the band gap is 5.19 eV. The change that the coupling makes was found on a coarser k-mesh. Here k is in the reciprocal axes of the conventional cell."]}, "run_times": {"this_calculation": ["Our DFT code, r²SCAN DFPT permittivity and Born charges with their ground state (40 atoms, 24 k-points, further k-points of its own for the field's response): 97 s on 16 vCPUs (Intel Xeon).", "pydefect, image-charge correction: 2 s on 4 vCPUs (AMD EPYC).", "Our DFT code, PBE-based global hybrid single point with band energies (40 atoms, 18 k-points, bands at 7 k-points): 5.3 min on 32 vCPUs (AMD EPYC).", "Our DFT code, PBE-based global hybrid single point with band energies (40 atoms, 8 k-points, bands at 5 k-points): 6.5 min on 16 vCPUs (Intel Xeon).", "Our DFT code, range-separated hybrid single point (40 atoms, 18 k-points): 2.3 min on 32 vCPUs (AMD EPYC).", "Our DFT code, range-separated hybrid single point (40 atoms, 8 k-points): 4.1 min on 16 vCPUs (Intel Xeon).", "Our DFT code, r²SCAN+SOC single point with band energies (40 atoms, 12 k-points, with a search for the band edges over many further k-points): 76 s on 16 vCPUs (Intel Xeon).", "Our DFT code, PBE-based global hybrid+SOC single point with band energies (40 atoms, 8 k-points, bands at 2 k-points): 11 min on 32 vCPUs (AMD EPYC)."]}}